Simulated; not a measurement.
{"film": "amorphous In–Ga–Zn oxide (In:Ga:Zn = 4:1:1)", "defect": "one H in an oxygen vacancy", "method": "Plane-wave PAW DFT in VASP 6.6.1, with the potentials In_d, Ga_d_GW, Zn, O and H, at 450 eV, in a periodic amorphous cell of about 72 metal atoms, made self-consistent at the one k-point (¼, ¼, ¼). Each run begins with a rough one in PBEsol, which in a charged cell gives a BRMIX warning, as it starts from neutral atoms. Every run is a single point at a structure that r²SCAN relaxed in our DFT code, in a cell that a learned potential had quenched. A defect's structure is a minimum from a search about one site. It needn't be the lowest there, nor its charge the stable one. The cell has one defect for about 100 O, and a uniform background cancels any charge. Its O are matched to the perfect film's by the least movement, which also names any vacant site, and a distance from the defect is from the nearest of that site and its H. r²SCAN and LAK are meta-GGAs, and HSE06 is a screened hybrid. A shift is a core electron's binding energy, as XPS sees it, less its element's mean in the perfect cell. An initial-state shift has no hole, and is that of the depth of r²SCAN's 1s level, for the metals too. A shift with the hole comes from the cost in total energy of taking an electron from one atom's O 1s, In 3d, Ga 2p or Zn 2p shell and out of the cell, while the valence electrons relax, without spin, and the atoms and the other core electrons are held. That cost less the 1s level's depth is set against its mean over eight O, or two atoms of that metal, drawn at random from the perfect cell, and the difference is added to the initial-state shift. A defect's cell is aligned with the perfect one on the levels of the half of the atoms that lie furthest from the defect. The atoms described are any hydroxyl's O, the nearest metal to any H on metal and, where electrons are trapped, the nearby metal or pair of metals whose spheres gain most s electrons in r²SCAN. Beside an H, those must also match the metals that hold the electrons in our DFT code. If that leaves no O or no metal, the most changed one is added, which is that within 4 Å whose 1s level the defect moves most, up or down. In, Ga and Zn count as bonded to O within 2.65, 2.35 and 2.5 Å, and to H within 2.45, 2.2 and 2.25, and H to O within 1.3.", "film's_making": "The film is modelled by 7 cubic, periodic and stoichiometric cells of 174 atoms, with no surface and no hydrogen of their own. A learned potential cooled each from a melt, at 10 K/ps from 1,900 to 700 K, at no pressure. 1 more of this film's cells was dropped for beginning to crystallise. r²SCAN relaxed the cells to zero pressure, though a cube keeps a shear stress of about 1 GPa, and aged them: it put a vacancy (neutral, and +2) or a proton at each O, or a hydride beside each metal atom, relaxed, undid that and relaxed again, and kept any form that was over 0.04 eV lower with no O–O or metal–metal bond. A wider search can still find lower ones. A sputtered or ALD film isn't made so, and its structure may differ.", "known_errors": "An initial-state shift can have the wrong sign beside a defect: in our first 450 or so defects, r²SCAN's hole added 0.4 to 1.0 eV at a hydroxyl, and took 0.3 to 1.0 eV from a metal with trapped electrons, 0.2 ± 0.1 from a hydride's metal and 0.1 ± 0.2 from an O beside a vacancy. Beside a charged defect that was alone, with no free carriers, the shifts would be roughly 0.2 eV higher for each positive charge and lower for each negative one, which can be 100% of them, and that isn't added. The few drawn atoms leave the zero of the shifts with a hole unsure by about 0.04 eV, or 8% of a shift of 0.5 eV. In five defects' cells, a cutoff of 600 eV or four k-points moved r²SCAN's shifts by at most 0.01 eV, or 2% of their mean size. Between gases, such shifts were within about 5% of those of PySCF with all electrons, though each metal had only two or three gases. No larger cell was tried, and no second code has repeated a film.", "lab_check": "Against hydroxyls' measured O 1s shifts in eight crystalline hydroxides and oxyhydroxides, r²SCAN's were 14% (0.16 eV) off on average, mostly too small, which passes our bar of 25%. LAK's and HSE06's were 12% off. In amorphous InGaZnO₄, ZnGa₂O₄ and ZnAl₂O₄, seven separations of O 1s from a metal's line, less the same in that metal's own oxide, were 92% (0.23 eV) off in r²SCAN, which misses that bar, though the sources themselves scatter by 0.1 to 0.3 eV. The shifts of metal–metal bonds in GaSe and InSe had the right sign and were 33% too small, but are too few for a test. No shift at a vacancy or a hydride was checked.", "series": "XPS shifts: single H atoms in oxygen vacancies in amorphous In–Ga–Zn oxide (In:Ga:Zn = 4:1:1)", "cell": {"name": "cell 1, site 134", "atoms_with_no_defect": "In48 Ga12 Zn12 O102", "side_Å": 13.16, "film's_density_g/cm³": 6.37}, "charge": "−1", "hydrogen_is": "H on metal", "metals_about_the_vacant_site_in_the_perfect_film": "In2Ga2", "atoms_within_4_Å_of_the_defect_or_described_below,_by_their_numbers_in_this_cell,_xyz_in_Å": "the vacant site: 0.21 -0.57 -0.13; H 173: 0.00 0.00 0.00; Ga 54: 1.23 0.51 0.95; O 123: 0.47 -2.34 -0.08; In 4: -0.97 0.82 -1.45; Ga 53: -1.23 -2.12 0.60; In 18: 1.72 -1.55 -1.64; O 146: 2.56 0.22 -0.57; O 120: 0.39 -0.31 -2.65; O 132: 0.00 0.70 2.45; O 118: -1.59 2.02 0.48; O 166: -2.16 -1.10 -1.35; O 90: 2.19 -0.88 1.79; O 143: -2.44 -0.86 1.32; O 75: 1.41 2.43 0.80; Ga 58: -1.89 0.89 2.09; O 137: 0.18 2.62 -1.46; O 128: -0.73 -2.39 2.48; Ga 56: -0.22 3.39 0.33; Zn 71: 3.43 -2.03 0.60; In 6: 2.24 2.49 -1.45; O 131: 2.78 -3.38 -0.58; In 11: 1.08 -4.24 0.60; In 2: 0.94 -1.56 3.53; O 164: -2.28 1.78 -2.71; In 44: -2.09 -4.31 -0.77", "about_this_form": ["This form is a minimum in r²SCAN, but not in HSE06. Relaxing it in HSE06 in our DFT code led to another structure, with a move of 0.7 Å and a formation energy about 0.1 eV lower. All values here, HSE06's included, are at r²SCAN's structure.", "In r²SCAN this form's highest filled level lies over the conduction edge or within 0.3 eV of it, so in a larger cell the band may take its electrons.", "Its H is bonded as at charge +1, and metals nearby trap the two further electrons. Except in Ga-rich films with no In, such forms nearly always lie over their site's form at +1 in HSE06, even with the Fermi level at the conduction edge."], "atoms": [{"line": "O 1s of atom 131", "is": "the most changed O within 4 Å", "neighbours_(and_how_many_O_each_metal_has)": "Zn at 1.91 Å (4 O), In at 2.10 Å (6 O), In at 2.24 Å (5 O), In at 2.36 Å (6 O)", "from_the_defect_Å": 3.84, "in_the_perfect_film": "Zn at 1.91 Å (4 O), In at 2.18 Å (6 O), In at 2.21 Å (6 O), In at 2.22 Å (6 O)", "moved_from_there_Å": 0.56, "initial-state_shift_in_r²SCAN_eV": 0.05, "of_which_the_change_from_the_perfect_film_eV": -0.62, "shift_with_the_hole_eV": {"r²SCAN": -0.04, "LAK": -0.03, "HSE06": -0.04}}, {"line": "Ga 2p of atom 54", "is": "the nearest metal to an H on metal", "neighbours": "O at 1.89, 1.93, 1.94 and 2.05 Å; H at 1.63 Å; nearest metal Zn at 3.18 Å", "from_the_defect_Å": 1.63, "in_the_perfect_film": "O at 1.87, 1.89, 1.91, 1.94 and 2.06 Å; nearest metal Zn at 3.14 Å", "moved_from_there_Å": 0.08, "initial-state_shift_in_r²SCAN_eV": 0.16, "of_which_the_change_from_the_perfect_film_eV": 0.18, "shift_with_the_hole_eV": {"r²SCAN": -0.05, "LAK": -0.05, "HSE06": -0.06}}, {"line": "In 3d of atom 44", "is": "a metal with a share of the trapped electrons", "neighbours": "O at 2.15, 2.21, 2.24 and 2.35 Å; nearest metal Ga at 2.71 Å", "from_the_defect_Å": 4.44, "in_the_perfect_film": "O at 2.04, 2.07, 2.12, 2.17 and 2.21 Å; nearest metal In at 3.15 Å", "moved_from_there_Å": 0.37, "s_electrons_gained_in_r²SCAN": 0.16, "initial-state_shift_in_r²SCAN_eV": 0.4, "of_which_the_change_from_the_perfect_film_eV": 0.29, "shift_with_the_hole_eV": {"r²SCAN": -0.27, "LAK": -0.24, "HSE06": -0.32}}, {"line": "Ga 2p of atom 53", "is": "a metal with a share of the trapped electrons", "neighbours": "O at 1.84, 1.89 and 1.97 Å; nearest metal In at 2.71 Å", "from_the_defect_Å": 2.24, "in_the_perfect_film": "O at 1.85, 1.86, 1.86, 1.93 and 2.30 Å; nearest metal In at 3.06 Å", "moved_from_there_Å": 0.39, "s_electrons_gained_in_r²SCAN": 0.07, "initial-state_shift_in_r²SCAN_eV": 0.58, "of_which_the_change_from_the_perfect_film_eV": 0.34, "shift_with_the_hole_eV": {"r²SCAN": -0.02, "LAK": -0.08, "HSE06": -0.04}}], "other_atoms_within_4_Å": {"columns": "the atom (and its neighbours), its distance from the defect in Å, its initial-state shift in r²SCAN, and the change in that from the perfect film, in eV", "rows": ["O 123 (In2Ga) 1.80 0.06 -0.20", "In 4 (5 O and 1 H, was 6 O) 1.93 -0.10 0.23", "In 18 (6 O) 2.35 0.18 -0.12", "O 146 (In3Ga) 2.52 0.01 0.14", "O 120 (In3) 2.54 -0.23 0.00", "O 132 (Ga2Zn) 2.54 -0.22 -0.02", "O 118 (In2Ga2) 2.62 0.40 0.00", "O 166 (In3, was In3Ga) 2.72 0.34 0.00", "O 90 (In2GaZn) 2.78 0.21 0.04", "O 143 (In2Ga2) 2.90 0.48 -0.21", "O 75 (In2Ga2) 2.92 0.13 0.07", "Ga 58 (5 O) 2.96 0.10 -0.04", "O 137 (In2Ga) 3.00 -0.83 0.08", "O 128 (In3Ga) 3.32 0.23 -0.07", "Ga 56 (5 O) 3.41 0.08 0.27", "Zn 71 (4 O) 3.61 0.49 0.08", "In 6 (6 O) 3.65 -0.26 0.08", "In 11 (5 O, was 6 O) 3.84 0.36 0.44", "In 2 (5 O) 3.87 -0.01 0.02", "O 164 (In3) 3.96 -0.44 -0.04"]}, "initial-state_shifts_in_r²SCAN_of_the_cell's_101_O": {"mean_change_from_the_perfect_film_of_the_13_within_4_Å_eV": -0.06, "greatest_eV": {"here": 0.9, "at_the_same_sites_in_the_perfect_film": 0.9}, "number_over_+0.8_eV": {"here": 1, "at_the_same_sites_in_the_perfect_film": 1}}, "rough_addition_to_the_shifts_beside_the_defect_if_it_were_alone,_with_no_background_or_free_carriers,_as_a_point_charge_in_the_film's_calculated_static_permittivity_eV": -0.18, "mean_seconds_for_one_hole_on_16_vCPUs,_with_the_last_two_starting_from_r²SCAN's_orbitals": {"the start in PBEsol": 272, "r²SCAN": 462, "LAK": 557, "HSE06": 2812}, "run_times": ["r²SCAN ground state, with core levels and field gradients, in VASP, 2 runs (174 atoms): 475 to 683 s each on 16 vCPUs (AMD EPYC, Intel Xeon).", "single points with a core hole in r²SCAN, then LAK, then HSE06, in VASP, 4 runs (174 atoms): 3,302 to 4,761 s each on 16 vCPUs (AMD EPYC, Intel Xeon).", "LAK ground state, with core levels and field gradients, in VASP (174 atoms): 910 s on 16 vCPUs (AMD EPYC).", "HSE06 ground state, with core levels and field gradients, in VASP (174 atoms): 3,332 s on 16 vCPUs (AMD EPYC)."]}